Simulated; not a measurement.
{"formula": "La2Y9Sc", "space_group": "P4/mmm", "property": "Bader charges", "method": {"name": "r²SCAN, with Bader's analysis of the density", "program": "our DFT code", "known_error": "In our tests on over 100 crystals, our DFT code's and VASP's mean charges of an element differed by 0.01 e in the median, and by about 0.3 e at most, in perchlorates, where our DFT code's match a calculation with all the electrons."}, "notes": ["Sites are numbered by element in the order of the structure's list, and are given only where an element's atoms differ by 0.05 e or more.", "A Bader charge is not an oxidation state: in a salt it's usually smaller, and in an alloy it also counts how the atoms share the space.", "Our own script averages the atoms' charges, and gives any maximum of the density on a bond between two like atoms of a non-metal or metalloid to those atoms.", "The remaining notes are on the crystal's structure and ground state.", "r²SCAN can give a metal moments that are too large, or that the real one lacks, and can choose the wrong order."], "caution": "Some of these results are doubtful; see the notes after them.", "structure": {"cell": {"a": 5.087, "c": 15.604}, "sites": [["La", "2g", 0, 0, 0.3303], ["Y", "1c", 0.5, 0.5, 0], ["Y", "2e", 0, 0.5, 0.5], ["Y", "2h", 0.5, 0.5, 0.328], ["Y", "4i", 0, 0.5, 0.1599], ["Sc", "1a", 0, 0, 0]], "relaxed_in": "r²SCAN", "starting_structure": "a calculated one from the Alexandria database"}, "values": {"mean_charges_e": null}, "ground_state": {"method": "r²SCAN", "program": "our DFT code", "energy_above_hull_meV_per_atom": 50, "magnetic_order": "antiferromagnetic"}, "notes_on_the_results": {"notes": ["A run for this analysis departs from the ground state's: a moment differs by 1.73 μB. So one of the two isn't converged, or they are in different states. For that reason its figures, which follow, don't count as the crystal's values.", "Bader charges, in e, as each element's mean: La −0.11, Y +0.13 and Sc −0.93.", "Where an element's atoms differ, their charges by site are: Y1 +0.12, Y2 +0.12, Y3 −0.17 and Y4 +0.28.", "The atoms' regions have mean volumes, in Å³, of: La 37.6, Y 32.2 and Sc 38.3."]}, "run_times": {"this_property": ["Our DFT code, r²SCAN single point with Bader charges (24 atoms, 128 k-points, spin-polarised): 13 min on 16 vCPUs (AMD EPYC)."]}}